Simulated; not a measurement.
{"formula": "TmAuIn", "space_group": "P-62m", "property": "surface energy and work function", "of": {"face": "(0 0 0 1)", "terminations": ["Au2In3, with Tm3Au at 1.93 Å beneath it as cut", "Tm3Au, with Au2In3 at 1.93 Å beneath it as cut"]}, "method": {"name": "r²SCAN on a slab", "program": "our DFT code", "known_error": "In our r²SCAN tests, work functions were 0.2 eV too low on average and up to 0.7 (37 faces of 16 crystals), and five elements' mean surface energies within 21% of measurement; compounds' are untested."}, "notes": ["The surface stress is rough: in our test on one face of a metal, it went from 0.8 to 1.9 N/m with the mesh and the thickness.", "The cut breaks 17.6 Tm–In (3.21 to 3.34 Å), 11.7 Tm–Au (3.04 Å) and 5.9 Au–In (2.80 Å) bonds per nm², for the two new faces together.", "The slab's two sides differ, so its energy and stress are their means, and any pair of numbers is in the order of the terminations.", "The slab is bare and stoichiometric. A learned potential (PET-OMat) chose its cut and starting positions, from which r²SCAN relaxed it, with its middle held. A reconstruction may have been missed, and no other thickness was tried.", "The values leave out spin–orbit coupling.", "The remaining notes are on the crystal's structure and ground state.", "Tm is calculated as trivalent, with its 4f electrons held in the core, so their moment and levels are left out. Its PAW file is pslibrary's, regenerated with an added f projector that was set by agreement with VASP.", "The ground state's values with spin–orbit coupling are our DFT code's without it, plus the changes that VASP finds in r²SCAN, since our DFT code can't add it with our PAW files that hold 4f electrons in the core."], "caution": "The crystal's structure or ground state is in some doubt; see the notes after the results.", "values": {"mean_surface_energy_J_per_m2": 1.31, "work_function_eV": [4.39, 3.28], "mean_tensile_surface_stress_averaged_over_directions_N_per_m": 1.3, "outer_atoms_move_out_from_slab_middle_A": [{"Au": -0.21, "In": 0.16}, {"Tm": -0.13, "Au": 0.05}]}, "structure": {"cell": {"a": 7.686, "c": 3.867}, "sites": [["Tm", "3f", 0.4022, 0, 0], ["Au", "1a", 0, 0, 0], ["Au", "2d", "1/3", "2/3", 0.5], ["In", "3g", 0.7358, 0, 0.5]], "relaxed_in": "r²SCAN", "starting_structure": "a calculated one from the Materials Project", "slab": {"atoms": 27, "thickness_A": 11.6, "surface_cell": {"a": 7.69, "b": 7.69, "gamma": 120.0}}}, "ground_state": {"method": "r²SCAN", "program": "our DFT code", "energy_above_hull_meV_per_atom": 0, "magnetic_order_without_4f_moments": "none"}, "notes_on_the_results": {"notes": ["The remaining notes are on the crystal's structure and ground state.", "Learned potentials relaxed some other structures of this formula and put them higher, and DFT didn't calculate them, so one may still be lower."]}, "run_times": {"this_property": ["The learned potential PET-OMat, first guess at the structure, which DFT may not use (9 atoms): 8 s on 4 vCPUs (AMD EPYC).", "The learned potential PET-OMat, screening and relaxations of candidate slabs, 3 runs (at most 112 atoms): from 28 s (1 face) to 3.7 min (11 faces) on 16 vCPUs, summing to 4.8 min.", "Our DFT code, r²SCAN relaxation in a fixed cell, 4 runs (cell with vacuum, 5 steps): from 41 s (27 atoms, 25 k-points) to 82 s (36 atoms, 25 k-points) on 16 vCPUs (AMD EPYC), summing to 4.1 min.", "Our DFT code, r²SCAN single point, 5 runs: from 35 s (27 atoms, 64 k-points, cell with vacuum) to 1.7 min (36 atoms, 56 k-points, cell with vacuum) on 16 vCPUs (AMD EPYC), summing to 6.0 min.", "Our DFT code, r²SCAN single point, 3 runs (9 atoms): from 47 s (1,088 k-points) to 3.2 min (1,120 k-points) on 4 vCPUs (AMD EPYC), summing to 6.5 min.", "Together these used 4.4 vCPU-hours.", "These runs were for 4 cuts of its faces together."]}}